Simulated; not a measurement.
{"step": "acac* + N2H4* → Hacac* + NH2NH*", "abbreviations": {"Hacac": "acetylacetone (enol), C5H8O2", "acac": "acetylacetonate, C5H7O2"}, "face": "Ir(211)", "about": "Part of a network of reactions for the thermal atomic layer deposition of Ir on itself. The slab was cut from the crystal at rev-vdW-DF2's lattice (a = 3.859 Å), and is 8.5 Å thick, with its lowest 50% of atoms held. It has (111) terraces three atoms wide, between (100) steps. In rev-vdW-DF2's tests of this slab with Cl, CO and an adatom, a finer k-mesh than the energies' moved an energy of adsorption by up to 0.008 eV (0.4%), a wider cell (where the site was the same) by 0.009 eV (0.5%), and more held layers by 0.02 eV (1.2%), where the percentages are of those energies' mean size.", "method": "Plane-wave PAW DFT in our DFT code. rev-vdW-DF2 made the structures and vibrations, from starts that learned potentials proposed, and r²SCAN+rVV10, optB88-vdW and RPBE are single points on those structures. optB88-vdW is close kin to rev-vdW-DF2, so their agreement shows little, and RPBE has no dispersion, so it binds large fragments too weakly. A star marks what is adsorbed. Each fragment is alone in its cell on a clean face, where a film that grows is crowded and rough. Energies are electronic, with no zero-point energy unless they say so. The slab is Ir72, with its lowest 36 atoms held, in a cell of 1.09 nm² by 27.5 Å, with a dipole correction. Its k-mesh is 2×2 shifted for structures and 3×3 shifted for energies, which are extrapolated from a Gaussian smearing of 0.2 eV. Each energy had a search for lower electronic states. rev-vdW-DF2's also tested for a magnet, and the other methods have spin only where it found one. Wavenumbers are with the slab held still, so by the reduced mass the stretch of a bond to one of its atoms is too low, by up to about half where that atom is much the lighter. Reactants and products are each at their lowest found, and apart, from runs that aren't among those timed here. Atoms count as bonded within 1.22 times the sum of their covalent radii plus 0.1 Å, and hollows of different stacking aren't told apart.", "search": "The learned potential PET-MAD began 18 scans and 40 guesses with the bonds half made, and refined the lowest, which it also tried at 24 other places. Another learned potential climbed from 32 copies of the lowest tops. DFT tried 4 of the lowest paths, and a lower one may exist. Moves between sites and conformers are taken to be faster than the step. One calculator jumped between all these structures, which is the likely cause of any warning on its trajectory's energy.", "known_errors": ["Against 15 barriers of small molecules on Ru, Rh, Ir and NiAl, derived from measurements (three are those of functionals that match molecular beams, one of them RPBE), the mean absolute error was 0.41 eV (46% of the mean size) in rev-vdW-DF2, 0.50 (55%) in r²SCAN+rVV10, 0.35 (39%) in optB88-vdW and 0.16 (18%) in RPBE. On average rev-vdW-DF2 put the 7 from the gas 0.56 eV (77%) too low, the 5 splittings on the surface 0.29 eV (31%) too low and the 3 recombinations 0.28 eV (22%) too high. In rev-vdW-DF2, 29 differences between them of over 0.2 eV (0.87 on average) were 58% off, and 86% had the right sign. So rev-vdW-DF2 missed our pass mark (0.2 eV and 25%, with differences under 50% off and 85% right in sign). RPBE met it. Trends between faces are barely tested. No measured case had a halogen, a precursor or a large ligand, or was on Mo or a silicide.", "A random 162 steps were searched again on PET-MAD alone, about three times as hard and from another seed. In rev-vdW-DF2 its top was over 0.1 eV lower (about 14% of a typical barrier) in 24, and that much higher in 11. Only 10 of the lower ones were converged saddles that lead to the products, and those were at most 0.5 eV lower.", "As a test of the program alone, VASP made r²SCAN+rVV10 single points on the same structures for 1099 steps of smaller fragments without spin. Its barriers differed from our DFT code's by a mean 0.004 eV (0.6% of their mean size), and by at most 0.03."], "outcome": "The top is a saddle that was converged on DFT's forces, with a negative curvature along its mode. DFT relaxations from its two sides gave the structures before and after it. Those could stop at 0.05 eV/Å, so either may be a shelf and no true minimum.", "top_above_the_reactants_eV": {"rev-vdW-DF2": 1.1, "r²SCAN+rVV10": 1.26, "optB88-vdW": 0.98, "RPBE": 0.95, "range": "0.31 eV, 29% of their mean size (0.28 eV without RPBE)"}, "reaction_energy_eV": {"rev-vdW-DF2": 0.07, "r²SCAN+rVV10": 0.03, "optB88-vdW": 0.1, "RPBE": 0.29, "range": "0.26 eV, 212% of their mean size (0.07 eV without RPBE)", "signs": "too near zero to tell"}, "rates": {"about": "By transition-state theory, at kT/h over the highest in free energy of the top and the two sides, with no tunnelling, diffusion or count of equivalent paths. Where two fragments meet, a constant is per site, and is to be multiplied by both coverages. The adsorbate's atoms vibrate harmonically on a rigid slab, with imaginary modes and those under 50 cm⁻¹ raised to that, which understates the entropy of what is loosely bound.", "°C": [200, 300, 400], "forward": {"rev-vdW-DF2_zero_point_change_to_the_top_eV": -0.12, "rev-vdW-DF2_prefactor_over_the_top_at_300_°C_per_s": "2.4e+13", "log10_rate_constant_per_s": {"rev-vdW-DF2": [2.8, 4.7, 6.0], "r²SCAN+rVV10": [1.2, 3.3, 4.9], "optB88-vdW": [4.1, 5.8, 7.0], "RPBE": [4.4, 6.0, 7.1], "range": [3.2, 2.7, 2.2], "range_without_RPBE": [2.9, 2.5, 2.1]}}, "backward": {"rev-vdW-DF2_zero_point_change_to_the_top_eV": -0.11, "rev-vdW-DF2_prefactor_over_the_top_at_300_°C_per_s": "2.3e+14", "log10_rate_constant_per_s": {"rev-vdW-DF2": [4.4, 6.2, 7.5], "r²SCAN+rVV10": [2.4, 4.6, 6.1], "optB88-vdW": [6.1, 7.6, 8.7], "RPBE": [8.4, 9.5, 10.3], "range": [6.0, 4.9, 4.2], "range_without_RPBE": [3.7, 3.0, 2.6]}}}, "in_rev-vdW-DF2": {"apart": {"acac*": "C to 1 Ir (×2); O to 1 Ir (×2)", "N2H4*": "N to 1 Ir (×2)", "Hacac*": "C to 1 Ir (×3); O to 1 Ir", "NH2NH*": "N to 2 Ir; N to 1 Ir"}, "along_the_path": {"before": {"eV_against_the_top_on_the_structures_mesh": -0.2, "parting_N18–H19_Å": 1.07, "forming_O6–H19_Å": 1.61, "bonded": "C to 1 Ir; N to 1 Ir (×2)"}, "top": {"eV_against_the_top_on_the_structures_mesh": 0.0, "parting_N18–H19_Å": 1.4, "forming_O6–H19_Å": 1.13, "bonded": "C to 1 Ir; N to 1 Ir (×2)"}, "after": {"eV_against_the_top_on_the_structures_mesh": -0.16, "parting_N18–H19_Å": 2.39, "forming_O6–H19_Å": 1.0, "bonded": "C to 1 Ir (×2); N to 1 Ir (×2)"}}, "at_the_top": {"bonds_to_the_slab_Å": {"C7–Ir(s)": [2.21], "N15–Ir(s)": [2.15], "N18–Ir(s)": [2.04]}, "own_bonds_Å": {"C1–C5": 1.5, "C5–O6": 1.29, "C5–C7": 1.44, "C7–C9": 1.49, "C9–C10": 1.51, "C9–O14": 1.23, "N15–N18": 1.46}, "bader_charge_e": -0.07, "bader_charges_e": {"C1": 0.01, "C5": 0.74, "O6": -1.14, "C7": -0.15, "C9": 0.96, "C10": -0.02, "O14": -1.14, "N15": -0.66, "N18": -0.7}, "work_function_eV": {"clean": 5.53, "with_it": 4.36}, "d_band_centre_of_the_bonded_atoms_when_clean_eV": -1.9, "largest_move_of_a_slab_atom_Å": 0.08, "wavenumbers_cm-1": "424i 32 45 73 91 101 117 120 134 155 173 185 257 288 363 382 413 446 506 522 586 591 624 718 768 816 886 911 929 972 994 1001 1026 1099 1144 1148 1185 1287 1324 1346 1352 1372 1401 1406 1415 1426 1491 1552 1611 1652 2922 2933 2937 2984 2999 3037 3040 3302 3314 3395", "structure_Å": "C1 0.00 0.00 2.96; H2 -0.96 -0.32 2.53; H3 0.81 -0.60 2.53; H4 -0.05 -0.17 4.05; C5 0.19 1.47 2.73; O6 -0.80 2.20 3.13; C7 1.46 1.95 2.24; H8 2.23 1.17 2.32; C9 2.03 3.29 2.56; C10 3.54 3.36 2.56; H11 3.98 2.75 1.76; H12 3.90 2.97 3.53; H13 3.86 4.41 2.46; O14 1.35 4.27 2.88; N15 -2.37 5.19 2.01; H16 -3.02 4.76 2.68; H17 -2.12 6.13 2.35; N18 -1.17 4.36 1.91; H19 -0.92 3.23 2.70; H20 -0.34 4.94 2.07; Ir(s) 1.01 1.81 0.08; Ir(s) -3.23 5.29 0.05; Ir(s) -1.15 3.56 0.02"}}, "run_times": ["a search for a fragment's poses with the learned potential PET-MAD (86 atoms): 823 s on 16 vCPUs (AMD EPYC).", "a search for a step's saddles with the learned potential PET-MAD (92 atoms): 2,521 s on 16 vCPUs (AMD EPYC).", "rev-vdW-DF2 search for a saddle and its ends in our DFT code, with the learned potential PET-MAD choosing the steps, 2 runs (92 atoms): 617 to 1,114 s each on 16 vCPUs (AMD EPYC).", "rev-vdW-DF2 relaxation of a slab in our DFT code (72 atoms): 37 s on 16 vCPUs (AMD EPYC).", "rev-vdW-DF2 single point on a slab in our DFT code, with a search for lower electronic states, 3 runs (72 to 92 atoms): 43 to 546 s each on 16 vCPUs (AMD EPYC).", "r²SCAN+rVV10 single point on a slab in our DFT code, with a search for lower electronic states, 2 runs (72 to 92 atoms): 302 to 615 s each on 16 vCPUs (AMD EPYC, Intel Xeon).", "optB88-vdW single point on a slab in our DFT code, with a search for lower electronic states, 2 runs (72 to 92 atoms): 68 to 76 s each on 16 vCPUs (AMD EPYC).", "RPBE single point on a slab in our DFT code, with a search for lower electronic states, 2 runs (72 to 92 atoms): 53 to 194 s each on 16 vCPUs (AMD EPYC, Intel Xeon).", "searches for saddles and their ends with a learned potential, and not DFT (92 atoms): 32 s on one shared H100.", "rev-vdW-DF2 force constants of an adsorbate by finite differences in our DFT code, 4 runs (92 atoms): 665 to 754 s each on 16 vCPUs (AMD EPYC)."]}